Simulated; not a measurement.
{"step": "Si(CH3)3* → Si(CH3)2* + CH3*", "face": "θ-CuAl₂(101)", "about": "Part of a network of reactions for the thermal atomic layer deposition of CuAl2 on itself. The slab was cut from the crystal at rev-vdW-DF2's lattice (a = 6.044, c = 4.870 Å), and is 6.3 Å thick, with its lowest 42% of atoms held and Al and Cu outermost. In rev-vdW-DF2 its surface energy is 20% above that of the lowest face that was tried, (001), at chemical potentials midway between those of the film's equilibria with its two neighbouring solids. In rev-vdW-DF2's tests of this slab with Cl, CO and an adatom, a finer k-mesh than the energies' moved an energy of adsorption by up to 0.03 eV (2.5%), a wider cell (where the site was the same) by 0.01 eV (1.1%), and more held layers by 0.11 eV (10.4%), where the percentages are of those energies' mean size. By rev-vdW-DF2's static energies this ending would take up more Al even at the film's Al-poor limit, so a lone fragment here binds to a face that would probably be partly covered. The film is taken to be this form of the crystal, though it may grow in another, or be amorphous.", "method": "Plane-wave PAW DFT in our DFT code. rev-vdW-DF2 made the structures and vibrations, from starts that learned potentials proposed, and r²SCAN+rVV10, optB88-vdW and RPBE are single points on those structures. optB88-vdW is close kin to rev-vdW-DF2, so their agreement shows little, and RPBE has no dispersion, so it binds large fragments too weakly. A star marks what is adsorbed. Each fragment is alone in its cell on a clean face, where a film that grows is crowded and rough. Energies are electronic, with no zero-point energy unless they say so. The slab is Al48Cu24, with its lowest 30 atoms held, in a cell of 1.41 nm² by 22.5 Å, with a dipole correction. Its k-mesh is 2×2 shifted for structures and 3×3 shifted for energies, which are extrapolated from a Gaussian smearing of 0.2 eV. Each energy had a search for lower electronic states. rev-vdW-DF2's also tested for a magnet, and the other methods have spin only where it found one. Wavenumbers are with the slab held still, so by the reduced mass the stretch of a bond to one of its atoms is too low, by up to about half where that atom is much the lighter. Reactants and products are each at their lowest found, and apart, from runs that aren't among those timed here. Atoms count as bonded within 1.22 times the sum of their covalent radii plus 0.1 Å, and hollows of different stacking aren't told apart.", "search": "The learned potential PET-MAD began 18 scans and 40 guesses with the bonds half made, and refined the lowest, which it also tried at 24 other places. Another learned potential climbed from 32 copies of the lowest tops. DFT tried 2 of the lowest paths, and a lower one may exist. Moves between sites and conformers are taken to be faster than the step. One calculator jumped between all these structures, which is the likely cause of any warning on its trajectory's energy.", "known_errors": ["Against 15 barriers of small molecules on Ru, Rh, Ir and NiAl, derived from measurements (three are those of functionals that match molecular beams, one of them RPBE), the mean absolute error was 0.41 eV (46% of the mean size) in rev-vdW-DF2, 0.50 (55%) in r²SCAN+rVV10, 0.35 (39%) in optB88-vdW and 0.16 (18%) in RPBE. On average rev-vdW-DF2 put the 7 from the gas 0.56 eV (77%) too low, the 5 splittings on the surface 0.29 eV (31%) too low and the 3 recombinations 0.28 eV (22%) too high. In rev-vdW-DF2, 29 differences between them of over 0.2 eV (0.87 on average) were 58% off, and 86% had the right sign. So rev-vdW-DF2 missed our pass mark (0.2 eV and 25%, with differences under 50% off and 85% right in sign). RPBE met it. Trends between faces are barely tested. No measured case had a halogen, a precursor or a large ligand, or was on Mo or a silicide.", "A random 162 steps were searched again on PET-MAD alone, about three times as hard and from another seed. In rev-vdW-DF2 its top was over 0.1 eV lower (about 14% of a typical barrier) in 24, and that much higher in 11. Only 10 of the lower ones were converged saddles that lead to the products, and those were at most 0.5 eV lower.", "As a test of the program alone, VASP made r²SCAN+rVV10 single points on the same structures for 1099 steps of smaller fragments without spin. Its barriers differed from our DFT code's by a mean 0.004 eV (0.6% of their mean size), and by at most 0.03."], "outcome": "The top is a saddle that was converged on DFT's forces, with a negative curvature along its mode. DFT relaxations from its two sides gave the structures before and after it. Those could stop at 0.05 eV/Å, so either may be a shelf and no true minimum.", "top_above_the_reactants_eV": {"rev-vdW-DF2": 0.73, "r²SCAN+rVV10": 0.54, "optB88-vdW": 0.78, "RPBE": 0.9, "range": "0.36 eV, 49% of their mean size (0.24 eV without RPBE)"}, "reaction_energy_eV": {"rev-vdW-DF2": 0.27, "r²SCAN+rVV10": 0.13, "optB88-vdW": 0.27, "RPBE": 0.32, "range": "0.19 eV, 77% of their mean size (0.14 eV without RPBE)", "signs": "agree"}, "rates": {"about": "By transition-state theory, at kT/h over the highest in free energy of the top and the two sides, with no tunnelling, diffusion or count of equivalent paths. Where two fragments meet, a constant is per site, and is to be multiplied by both coverages. The adsorbate's atoms vibrate harmonically on a rigid slab, with imaginary modes and those under 50 cm⁻¹ raised to that, which understates the entropy of what is loosely bound.", "°C": [200, 300, 400], "forward": {"rev-vdW-DF2_zero_point_change_to_the_top_eV": -0.05, "rev-vdW-DF2_prefactor_over_the_top_at_300_°C_per_s": "4.7e+12", "log10_rate_constant_per_s": {"rev-vdW-DF2": [5.4, 6.7, 7.6], "r²SCAN+rVV10": [7.4, 8.4, 9.0], "optB88-vdW": [4.9, 6.3, 7.3], "RPBE": [3.6, 5.3, 6.4], "range": [3.8, 3.1, 2.6], "range_without_RPBE": [2.5, 2.1, 1.7]}}, "backward": {"rev-vdW-DF2_zero_point_change_to_the_top_eV": 0.0, "rev-vdW-DF2_prefactor_over_the_top_at_300_°C_per_s": "1.1e+12", "log10_rate_constant_per_s": {"rev-vdW-DF2": [7.1, 7.9, 8.5], "r²SCAN+rVV10": [7.6, 8.4, 8.9], "optB88-vdW": [6.6, 7.5, 8.2], "RPBE": [5.9, 6.9, 7.7], "range": [1.7, 1.5, 1.2], "range_without_RPBE": [1.0, 0.9, 0.7]}}}, "in_rev-vdW-DF2": {"apart": {"Si(CH3)3*": "Si to 1 Al and 1 Cu", "CH3*": "C to 1 Al", "Si(CH3)2*": "Si to 1 Al and 1 Cu"}, "along_the_path": {"before": {"eV_against_the_top_on_the_structures_mesh": -0.7, "parting_Si5–C10_Å": 1.9, "bonded": "Si to 1 Al and 1 Cu"}, "top": {"eV_against_the_top_on_the_structures_mesh": 0.0, "parting_Si5–C10_Å": 2.56, "bonded": "Si to 1 Al and 1 Cu; C to 1 Al"}, "after": {"eV_against_the_top_on_the_structures_mesh": -0.58, "parting_Si5–C10_Å": 3.9, "bonded": "Si to 1 Al and 1 Cu; C to 1 Al"}}, "at_the_top": {"bonds_to_the_slab_Å": {"Si5–Cu(s)": [2.21], "Si5–Al(s)": [2.76], "C10–Al(s)": [2.08]}, "own_bonds_Å": {"C1–Si5": 1.88, "Si5–C6": 1.88}, "bader_charge_e": -0.34, "bader_charges_e": {"C1": -0.73, "Si5": 1.68, "C6": -0.73, "C10": -0.73}, "work_function_eV": {"clean": 4.6, "with_it": 3.98}, "d_band_centre_of_the_bonded_atoms_when_clean_eV": -3.3, "largest_move_of_a_slab_atom_Å": 0.16, "wavenumbers_cm-1": "187i 48 63 85 106 116 138 150 183 221 234 305 393 544 609 638 659 725 742 756 834 1179 1227 1236 1366 1382 1389 1390 1394 1406 2899 2928 2929 2966 2997 3001 3003 3015 3017", "structure_Å": "C1 0.00 0.00 2.86; H2 0.98 0.14 2.39; H3 0.14 -0.43 3.86; H4 -0.45 1.00 2.97; Si5 -1.15 -1.05 1.80; C6 -2.46 -1.84 2.90; H7 -2.06 -2.17 3.88; H8 -2.95 -2.70 2.41; H9 -3.23 -1.08 3.09; C10 0.50 -3.00 1.97; H11 0.50 -4.11 1.98; H12 -0.02 -2.74 2.90; H13 1.54 -2.65 2.07; Cu(s) -1.52 -0.85 -0.37; Al(s) 0.04 -2.74 -0.03"}}, "run_times": ["a search for a fragment's poses with the learned potential PET-MAD (85 atoms): 386 s on 16 vCPUs (Intel Xeon).", "a search for a step's saddles with the learned potential PET-MAD (85 atoms): 740 s on 16 vCPUs (Intel Xeon).", "rev-vdW-DF2 search for a saddle and its ends in our DFT code, with the learned potential PET-MAD choosing the steps (85 atoms): 792 s on 16 vCPUs (AMD EPYC).", "rev-vdW-DF2 relaxation of a slab in our DFT code (72 atoms): 53 s on 16 vCPUs (Intel Xeon).", "rev-vdW-DF2 single point on a slab in our DFT code, with a search for lower electronic states, 3 runs (72 to 85 atoms): 18 to 280 s each on 16 vCPUs (AMD EPYC, Intel Xeon).", "r²SCAN+rVV10 single point on a slab in our DFT code, with a search for lower electronic states, 2 runs (72 to 85 atoms): 152 to 164 s each on 16 vCPUs (Intel Xeon).", "optB88-vdW single point on a slab in our DFT code, with a search for lower electronic states, 2 runs (72 to 85 atoms): 28 to 41 s each on 16 vCPUs (AMD EPYC).", "RPBE single point on a slab in our DFT code, with a search for lower electronic states, 2 runs (72 to 85 atoms): 21 to 33 s each on 16 vCPUs (AMD EPYC, Intel Xeon).", "searches for saddles and their ends with a learned potential, and not DFT (85 atoms): 19 s on one shared H100.", "rev-vdW-DF2 force constants of an adsorbate by finite differences in our DFT code, 3 runs (85 atoms): 294 to 1,529 s each on 16 vCPUs (AMD EPYC, Intel Xeon)."]}